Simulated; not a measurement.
{"formula": "Nb2Ru3In", "space_group": "P4/mmm", "property": "magnetic moments under pressure", "method": {"name": "r²SCAN, from cells of slightly less and more volume with the shape and atoms relaxed, at 0 K", "program": "dft", "known_error": "In our tests of r²SCAN on three strongly magnetic metals, the net moment's fall with pressure was within 12% of the measured one in two of them, but three times too small in YFe₂, and in 29 crystals whose d ln m/d ln V was 1 or more, another meta-GGA found no magnetic order in half, and typically differed by a factor of two in the rest."}, "caution": "The crystal's structure or ground state is in some doubt; see the notes after the results.", "values": {"log_moment_slope_with_log_volume": 4.92, "hydrostatic_bulk_modulus_GPa": 214}, "structure": {"cell": {"a": 3.185, "c": 9.479}, "sites": [["Nb", "2g", 0, 0, 0.1657], ["Ru", "1c", 0.5, 0.5, 0], ["Ru", "2h", 0.5, 0.5, 0.3192], ["In", "1b", 0, 0, 0.5]], "relaxed_in": "r²SCAN", "starting_structure": "a calculated one from the Alexandria database"}, "ground_state": {"method": "r²SCAN", "program": "dft", "energy_above_hull_meV_per_atom": 45, "magnetic_order": "antiferromagnetic", "kind_of_order_is_decided_in_this_method": false}, "notes_on_the_results": {"notes": ["With 2% less and more volume (steps of 0.02 in ln V), and the shape and atoms relaxed, in the same magnetic order, the pressure changes by +4.50 and −4.06 GPa, which is a bulk modulus of 214 GPa. Each 1% of volume changes a by 0.31% and c by 0.38%.", "The integral of the spin density's size, which is 0.09 μB per atom, changes by −9.60% when squeezed and by +10.07% when stretched, so d ln m/d ln V is 4.92.", "The remaining notes are on the crystal's structure and ground state.", "The magnetic order is undecided, since the lowest states are too close to rank with confidence. DFT often gives a metal weak moments that the real one lacks, so this one's may not be real.", "The ground state leaves out spin–orbit coupling, which is strong on Ru, and can change or remove the moments, and with them the order and any gap."]}, "run_times": {"this_property": ["r²SCAN relaxation in a fixed cell, 7 runs (12 atoms, 484 k-points, spin-polarised): from 13 s to 38 s (both of those: 3 steps) on 16 vCPUs, summing to 2.7 min."]}}